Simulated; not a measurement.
{"formula": "Ti4CrFe3", "space_group": "P4/mmm", "property": "relaxed structure and formation energy", "method": {"name": "r²SCAN", "program": "dft", "known_error": "On magnetic metals in our tests, it missed measured formation enthalpies by 0.08 eV per atom and volumes by 2% on average. Its competing phases and elements may have used any of our builds. Put on one zero, their energies agreed within 0.13 meV per atom in nine of ten, but about one magnetic run in fifty ended in another state."}, "notes": ["A learned potential took the relaxation's first steps, and DFT finished it. No distortion of lower symmetry was looked for, except any that an order of spins or orbitals brings, so the crystal may be unstable against one.", "The hull is built from a list of measured and predicted phases of these elements, in the same method. Most of those were relaxed by a learned potential and then loosely by DFT, which in a few left the potential's cell as it was.", "In our tests the cohesive energies of 22 transition metals missed by 0.4 eV per atom on average, and a compound carries its elements' errors in proportion.", "The states at the Fermi level are averaged over about 0.1 eV.", "A label such as Ti1 counts that element's sites, in the structure's order.", "Our list of phases has no other structure of this formula, so none was compared.", "r²SCAN puts the magnetic metals Cr, Fe and Co too low in energy beside many of their compounds, so one that has been made can seem unstable, most of all where that element is among its competing phases. In our tests, the formation energies of CoSb, Co₂P, Zr₂Co, HfCo₂, FeGe, FeSi and Cr₃Si lay about 0.1 to 0.2 eV per atom above measured ones, but those of Pt's alloys with Cr or Fe (CrPt₃, FePt, FePt₃ and Fe₃Pt) lay about as far below.", "r²SCAN can give a metal moments that are too large, or that the real one lacks, and can choose the wrong order."], "structure": {"cell": {"a": 2.956, "c": 12.007}, "sites": [["Ti", "2g", 0, 0, 0.1335], ["Ti", "2g", 0, 0, 0.3777], ["Cr", "1c", 0.5, 0.5, 0], ["Fe", "1d", 0.5, 0.5, 0.5], ["Fe", "2h", 0.5, 0.5, 0.2567]], "relaxed_in": "r²SCAN", "before_relaxation": {"source": "a calculated one from the Alexandria database", "space_group": "P4/mmm", "cell": {"a": 2.964, "c": 11.978}, "sites": [["Ti", "2g", 0, 0, 0.1296], ["Ti", "2g", 0, 0, 0.3764], ["Cr", "1c", 0.5, 0.5, 0], ["Fe", "1d", 0.5, 0.5, 0.5], ["Fe", "2h", 0.5, 0.5, 0.2554]]}}, "values": {"formation_energy_eV_per_atom": -0.138, "energy_above_hull_meV_per_atom": 34, "cohesive_energy_eV_per_atom": 4.66, "band_gap_eV": 0.0, "states_at_fermi_level_per_eV_per_atom": 0.5, "unenhanced_sommerfeld_coefficient_mJ_per_K2_per_mol_of_atoms": 1.18, "density_g_per_cm3": 6.51, "volume_Å3_per_atom": 13.11, "magnetic_order": "antiferromagnetic", "kind_of_order_is_decided_in_this_method": true, "net_moment_μB_per_formula_unit": 0.0, "dimensions_of_bonding": 3, "is_polar": false, "nearest_neighbours_Å": {"Ti–Fe": 2.55, "Ti–Cr": 2.63}, "neighbours": {"Ti1": "4 Fe at 2.56 Å, 4 Cr at 2.63 Å and 6 Ti (1 at 2.93, 4 at 2.96 and 1 at 3.21 Å)", "Ti2": "8 Fe at 2.55 Å and 6 Ti (1 at 2.93, 1 at 2.94 and 4 at 2.96 Å)", "Cr": "8 Ti at 2.63 Å and 4 Cr at 2.96 Å", "Fe1": "8 Ti at 2.55 Å and 6 Fe (2 at 2.92 and 4 at 2.96 Å)", "Fe2": "8 Ti (4 at 2.55 and 4 at 2.56 Å) and 5 Fe (1 at 2.92 and 4 at 2.96 Å)"}, "shortest_distances_of_other_pairs_Å": {"Cr–Fe": 3.08}, "lowest_mixture_of_other_formulas": [{"formula": "TiFe", "space_group": "Pm-3m", "share_of_atoms": 0.75, "formation_energy_eV_per_atom": -0.228, "structure_is_from": "the Materials Project"}, {"formula": "Cr", "share_of_atoms": 0.125}, {"formula": "Ti", "share_of_atoms": 0.125}], "energy_above_that_mixture_meV_per_atom": 34}, "notes_on_the_results": {"notes": ["The formation energy is relative to ω-Ti (lower in r²SCAN than its usual form), antiferromagnetic bcc Cr and ferromagnetic bcc Fe."]}, "run_times": {"relaxation_and_ground_state": ["The learned potential PET-OMat, first guess at the structure, which DFT may not use (8 atoms): 10 s on 4 vCPUs (AMD EPYC).", "r²SCAN single point, 23 runs: from 8 s (8 atoms, 288 k-points, light settings) to 48 s (16 atoms, 144 k-points, spin-polarised, light settings) on 4 vCPUs, summing to 9.6 min.", "r²SCAN single point, 4 runs (spin-polarised): from 25 s (16 atoms, 432 k-points) to 81 s (32 atoms, 288 k-points) on 16 vCPUs (AMD EPYC), summing to 3.1 min.", "r²SCAN relaxation, 8 runs (spin-polarised): from 16 s (8 atoms, 392 k-points, 6 steps) to 99 s (32 atoms, 126 k-points, 6 steps) on 16 vCPUs (AMD EPYC), summing to 4.8 min.", "r²SCAN single point (8 atoms, 256 k-points, spin-polarised, light settings): 32 s on 4 vCPUs (AMD EPYC).", "r²SCAN single point with band energies (16 atoms, 576 k-points, bands at 126 k-points, spin-polarised): 38 s on 16 vCPUs (AMD EPYC).", "Together these used 3.0 vCPU-hours."]}}